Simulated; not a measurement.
{"series": "on α-cristobalite SiO₂(101) with 4.9 single silanols per nm²: first HfL₄ binds at O–H and loses L as HL; and in this step the radical O replaces the grafted group's L, which leaves as a radical", "what_changes": "the ligand L", "about": "These values are gathered from the members' own records, and the series may have further members that aren't given here. A pair of members is compared in the methods that have both. The methods disagree on it if two put it in opposite orders, each by more than any stated margin, and it's otherwise too close to tell if one is within that margin. Signs are counted likewise. A percentage is null where the mean size is within the margin. Agreement between methods doesn't show that they're right.", "quantities": [{"quantity": "the reaction energy, in eV", "methods_and_checks": ["Plane-wave PAW DFT on slabs in the DFT code, with no zero-point terms. A learned potential proposed the structures, r²SCAN+rVV10 converged them, and any other method is a single point on those. This sort of step hasn't been checked against measurements. Where 17 of our saddles' energies from the gas were set against experiments, mostly for small molecules on silicon and metals, r²SCAN+rVV10 was off by 0.38 eV on average (70% of their mean size), and too low in 16. On the same structures the error was 0.30 eV (55%) in rev-vdW-DF2, 0.28 eV (51%) in RPBE. RPBE has no dispersion term, so can put a state that dispersion binds, as it does a large adsorbed molecule, far too high. The methods' agreement is therefore also counted without it."], "members": [{"member": "Cl", "r²SCAN+rVV10": 0.12, "HSE06-D3(BJ)": 0.3, "rev-vdW-DF2": -0.14, "RPBE": -0.15, "ωB97M-V": 0.37}, {"member": "NEtMe", "note": "In RPBE another of its products lies lower.", "r²SCAN+rVV10": -2.58, "HSE06-D3(BJ)": -2.16, "rev-vdW-DF2": -2.78, "RPBE": -3.45}], "agreement": {"margin": 0.03, "all methods but RPBE": {"on_each_member's_sign": {"agree": 1, "disagree": 1}, "on_each_pair's_order": {"agree": 1, "disagree": 0}}, "all methods": {"on_each_member's_sign": {"agree": 1, "disagree": 1}, "on_each_pair's_order": {"agree": 1, "disagree": 0}}, "HSE06-D3(BJ) against r²SCAN+rVV10": {"on_each_member's_sign": {"agree": 2, "disagree": 0}, "on_each_pair's_order": {"agree": 1, "disagree": 0}, "mean_difference": 0.3, "mean_absolute_difference_as_percent_of_the_mean_size": 22.2, "mean_absolute_difference_in_changes_between_members_as_percent_of_their_mean_size": 8.9}, "rev-vdW-DF2 against r²SCAN+rVV10": {"on_each_member's_sign": {"agree": 1, "disagree": 1}, "on_each_pair's_order": {"agree": 1, "disagree": 0}, "mean_difference": -0.23, "mean_absolute_difference_as_percent_of_the_mean_size": 17.0, "mean_absolute_difference_in_changes_between_members_as_percent_of_their_mean_size": 2.2}, "RPBE against r²SCAN+rVV10": {"on_each_member's_sign": {"agree": 1, "disagree": 1}, "on_each_pair's_order": {"agree": 1, "disagree": 0}, "mean_difference": -0.57, "mean_absolute_difference_as_percent_of_the_mean_size": 42.2, "mean_absolute_difference_in_changes_between_members_as_percent_of_their_mean_size": 22.2}}}]}